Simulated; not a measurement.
{"film": "amorphous Al–Sn–Zn oxide (Al:Sn:Zn = 1:2:4)", "atoms_in_a_cell": {"Al": 10, "Sn": 20, "Zn": 40, "O": 95}, "method": "Plane-wave PAW calculations in our DFT code, on periodic amorphous cells of 52 to 72 metal atoms, which a learned potential quenched and r²SCAN relaxed. The other methods are single points there, and the nuclei are at rest. DD-PBE0 has 1/ε∞ of exact exchange, and HISS is a double range-separated hybrid. DD-RSH-CAM has Thomas and Fermi's range here, counting any filled outer d shells, which isn't fitted to ε(q) as the published method's is. In the gaps that share is 0.287 and that range 1.28 Å⁻¹, while for ε∞ DD-PBE0's share is 1.11 over r²SCAN's ε∞ of the cell. The structures are from the one k-point (¼, ¼, ¼), and the levels and masses from a 2×2×2 mesh that includes Γ. Permittivities are by perturbation theory, with the field on a shifted 2×2×2 mesh in r²SCAN, and at that one k-point in DD-PBE0, which lowered a hybrid's ε∞ by 1% in a cell of InGaZnO₄. The middle of the smooth cutoff is at 540 eV, or 510 in the hybrids and 570 in TASK, and the ageing's trials were at 330.", "film's_making": "The film is modelled by 6 cubic and periodic cells of 165 atoms, with no surface and no hydrogen of their own. They're fully oxidised (Al at +3, Sn at +4, Zn at +2), so no cation dopes them, and they have no carriers. A learned potential cooled each from a melt, at 30 K/ps from 1,900 to 700 K, at no pressure. Its cations began mixed at random, and cells so small can't show whether they would separate. r²SCAN relaxed the cells to zero pressure, though a cube keeps a shear stress, mostly of 1 to 2 GPa, and aged them: it put a vacancy (neutral, and +2) or a proton at each O, or a hydride beside each metal atom, relaxed, undid that and relaxed again, and kept forms that were over 0.04 eV lower with no O–O or metal–metal bond. A wider search can still find lower ones. A sputtered or ALD film isn't made so, and its structure may differ.", "definitions": "The gap is from the highest filled level to the lowest empty one. The former is a localised tail state, so it isn't a Tauc gap. An edge's zero is the electrostatic potential within 0.5 Å of the O nuclei, less the free atom's, as a mean. It depends on the PAW datasets, so only changes between films in one method mean anything. Those aren't band offsets, since the zero moves with O's neighbours, as a core level does. The mass is the mean of three at the conduction band's minimum, with no carriers. The ions' part is harmonic and at fixed strain, and one soft mode can raise it greatly, so a film's is its cells' median. A metal atom is bonded to each O within 2.35 Å for Al, 2.6 Å for Sn and 2.5 Å for Zn. The number of atoms that a state is spread over is the inverse of the sum of their shares' squares. Bragg strength is the mean of the three largest |⟨exp(ik·r)⟩|², and crystal-like atoms are counted by Steinhardt's q₆, each for the more ordered of the cations and the anions. A cell that passed 0.35 or 25% was dropped.", "known_errors": "The following tests are of the same methods in amorphous In–Ga–Zn oxides, and not in this film. In one cell of InGaZnO₄, Γ alone gave gaps within 0.05 eV (1.1%) of this mesh's in r²SCAN, TASK, HSE06, PBE0, DD-RSH-CAM and G₀W₀, and finer meshes raised r²SCAN's ε∞ by 0.4%. G₀W₀'s gap there, at Γ, was 21% wider from HSE06 than from r²SCAN. Before any ageing, eight cells of InGaZnO₄ that were three times as large had mean gaps at Γ 11 ± 4% narrower in r²SCAN and 7 ± 2% in HSE06 than eight of 168 atoms (with standard errors). So the gap isn't converged in size, probably since a larger cell holds a deeper tail state. In r²SCAN those cells were 1.3 ± 0.8% denser, and their mean bonds 0.1 to 0.2% longer. For ten cells drawn at random across the films, r²SCAN in VASP (at 600 eV, with its own PAW datasets) gave gaps at Γ 1.2 to 2.7% narrower than our DFT code's, and pressures of 0.8 to 1.1 GPa, which our DFT code's stiffnesses turn into 0.8 to 1.2% more volume. With harder datasets, at 750 eV and Γ alone, one of them had −0.6 GPa.", "lab_check": "Measured amorphous oxides with Sn, Si or Mg were compared with the nearest of our films, or with a mean of two. Films with W, Al, Hf or any other added cation weren't checked, nor were any masses, edges or permittivities. Four densities, of In–Si and In–Sn oxides, were 7.2% off in r²SCAN (root mean square), and their changes by 60% of the measured ones, which misses our bars of 5 and 50%. In–Si's three were 5 to 9% too high and In–Sn's 4% too low, but they were measured in different ways. With no bar set, ours were 16 and 21% denser than an ALD Sn–Zn oxide and SnO₂ from solution. The peaks of nine In–O, Sn–O and Zn–O bond lengths were 0.8% off (root mean square), within our bar of 2%. Against six measured gaps of oxides with Sn or Mg, HSE06's were 17 to 45% too narrow (31% on average), which misses our bar of 15%, r²SCAN's 63% and TASK's 36%, while DD-RSH-CAM's were on average 18% too wide. HISS's and DD-PBE0's were 12 and 15% off, either way (root mean squares). No method gave the changes from film to film better than guessing none, though the papers' ways of reading a gap differ by about as much as their films do. A measured gap is an extrapolated onset, which leaves out the tail states that set these.", "cell": 3, "structure_in_r²SCAN": {"cube's_side_Å": 12.6538, "positions_Å": ["Al 12.654 6.160 5.045", "Al 7.288 5.119 10.082", "Al 1.611 4.545 2.546", "Al 6.190 4.459 1.799", "Al 6.966 7.406 6.050", "Al 5.928 10.452 4.621", "Al 9.147 6.977 8.281", "Al 12.408 9.321 0.418", "Al 10.164 1.488 6.368", "Al 6.079 0.292 10.284", "Sn 10.706 12.259 8.981", "Sn 3.283 1.510 8.816", "Sn 5.331 7.928 2.240", "Sn 9.516 10.735 12.186", "Sn 9.464 0.667 1.279", "Sn 12.126 11.280 6.234", "Sn 9.204 4.557 0.056", "Sn 4.818 4.980 7.535", "Sn 4.429 10.650 9.789", "Sn 7.644 0.302 4.323", "Sn 3.094 10.539 3.323", "Sn 12.173 2.895 1.386", "Sn 3.575 6.095 0.251", "Sn 3.460 12.130 0.252", "Sn 1.899 0.558 5.319", "Sn 8.543 7.939 1.533", "Sn 12.339 12.162 3.004", "Sn 10.052 7.471 4.816", "Sn 12.216 4.378 10.667", "Sn 9.692 4.366 6.105", "Zn 10.609 1.737 11.366", "Zn 6.731 11.832 7.633", "Zn 6.314 1.178 1.081", "Zn 4.285 7.943 5.729", "Zn 7.945 5.686 3.555", "Zn 1.225 8.592 5.593", "Zn 12.480 2.608 4.674", "Zn 8.950 3.075 2.905", "Zn 9.505 7.481 11.054", "Zn 2.292 7.248 2.953", "Zn 1.547 6.023 8.164", "Zn 11.618 6.391 0.870", "Zn 1.706 9.181 8.213", "Zn 1.369 12.032 9.894", "Zn 7.202 2.472 7.980", "Zn 0.021 12.267 0.092", "Zn 3.722 2.280 2.450", "Zn 6.573 3.515 5.046", "Zn 4.349 5.328 4.197", "Zn 9.153 9.718 6.634", "Zn 2.797 9.137 12.491", "Zn 9.808 3.437 9.005", "Zn 12.060 9.346 10.178", "Zn 1.738 2.070 12.210", "Zn 9.413 10.522 3.287", "Zn 7.601 2.633 11.235", "Zn 8.877 9.688 9.459", "Zn 4.875 0.640 5.521", "Zn 4.459 6.975 9.854", "Zn 4.489 2.685 12.145", "Zn 3.397 10.945 6.869", "Zn 1.124 7.124 10.951", "Zn 6.475 9.438 11.524", "Zn 6.664 10.891 1.505", "Zn 6.369 9.040 8.227", "Zn 12.468 9.054 3.174", "Zn 0.133 2.192 7.863", "Zn 2.805 3.278 5.172", "Zn 11.861 7.878 7.677", "Zn 3.064 4.254 10.119", "O 10.115 1.376 9.604", "O 7.821 3.498 9.528", "O 3.100 7.216 11.297", "O 1.421 11.689 6.464", "O 5.338 5.952 1.282", "O 5.356 8.745 9.965", "O 12.460 0.596 4.730", "O 3.672 4.719 5.894", "O 12.239 8.025 1.564", "O 8.023 4.463 1.784", "O 0.991 9.000 11.880", "O 11.912 10.632 4.310", "O 3.391 1.512 4.340", "O 4.145 7.221 3.802", "O 12.533 10.761 1.455", "O 3.871 10.555 11.706", "O 10.201 4.218 10.950", "O 3.676 8.001 1.144", "O 5.043 9.785 3.075", "O 10.229 8.201 9.346", "O 8.405 6.427 9.855", "O 1.320 5.094 9.902", "O 2.898 8.940 6.574", "O 6.085 4.686 3.568", "O 9.281 9.340 4.751", "O 9.689 6.954 2.893", "O 1.751 12.013 3.607", "O 6.298 3.764 6.898", "O 2.038 5.959 1.487", "O 1.393 3.506 0.964", "O 11.101 9.533 11.902", "O 1.371 1.047 8.848", "O 11.480 0.637 7.294", "O 4.170 11.195 4.931", "O 5.740 5.521 9.358", "O 7.382 4.613 11.825", "O 12.229 6.152 11.649", "O 8.525 3.881 4.562", "O 10.975 4.572 1.069", "O 6.274 11.227 10.596", "O 9.309 0.425 5.308", "O 6.783 0.750 8.737", "O 7.878 1.275 2.467", "O 7.617 7.696 7.643", "O 8.280 6.495 5.308", "O 9.459 11.347 10.236", "O 5.455 2.925 1.351", "O 3.575 0.553 6.955", "O 12.090 7.817 4.617", "O 8.161 11.940 0.466", "O 7.891 10.312 7.955", "O 6.177 8.921 5.491", "O 11.054 2.909 5.822", "O 10.969 5.578 5.099", "O 0.550 6.585 6.673", "O 1.256 5.806 3.912", "O 3.827 3.383 8.467", "O 3.017 2.337 10.754", "O 6.619 8.964 0.822", "O 10.279 12.124 2.691", "O 5.293 12.210 1.162", "O 10.123 7.827 6.853", "O 6.129 1.473 11.612", "O 5.108 10.590 7.883", "O 9.609 5.284 7.823", "O 1.673 12.539 11.813", "O 5.489 6.532 6.340", "O 9.405 9.697 1.458", "O 6.528 11.861 5.692", "O 7.136 7.409 2.858", "O 8.399 9.189 11.376", "O 2.561 10.675 9.043", "O 3.415 6.221 8.394", "O 10.722 12.551 12.449", "O 6.252 1.657 4.667", "O 9.363 6.689 0.165", "O 11.845 3.547 8.866", "O 3.143 3.953 3.227", "O 12.277 11.251 9.668", "O 10.465 2.167 2.223", "O 9.032 2.596 7.187", "O 1.292 2.379 6.082", "O 10.480 10.984 7.354", "O 3.310 1.408 0.750", "O 7.302 11.142 3.413", "O 12.321 2.610 11.861", "O 1.824 9.010 3.707", "O 2.738 10.691 1.395", "O 4.330 0.120 9.853", "O 0.124 9.483 6.938", "O 0.114 0.910 1.602", "O 0.178 3.595 3.161", "O 0.540 7.990 9.211", "O 9.051 2.286 12.559", "O 4.037 4.559 11.784"], "greatest_shear_stress_from_being_held_cubic_GPa": 1.6}, "network_in_r²SCAN": {"percent_of_atoms_by_their_number_of_bonds": {"Al": {"4": 70, "5": 30}, "Sn": {"5": 45, "6": 55}, "Zn": {"4": 68, "5": 25, "6": 8}, "O": {"2": 1, "3": 53, "4": 44, "5": 2}}, "bonds'_quartiles_Å": {"Al–O": [1.761, 1.787, 1.822], "Sn–O": [2.018, 2.045, 2.098], "Zn–O": [1.944, 2.01, 2.089]}, "percent_of_linked_polyhedra_that_share": {"a corner": 79, "an edge": 21, "a face": 0}, "radius_of_a_cell's_widest_void_to_the_nuclei_Å": 2.5, "Bragg_strength": 0.13, "percent_of_crystal-like_atoms": 0, "mean_Bader_charges_e": {"Al": 2.57, "Sn": 2.52, "Zn": 1.33, "O": -1.36}}, "edge_states_in_HSE06": {"highest_filled": {"atoms_that_it_is_spread_over": 20, "percent_on": {"Al": 0, "Sn": 1, "Zn": 12, "O": 86}}, "lowest_empty": {"atoms_that_it_is_spread_over": 136, "percent_on": {"Al": 3, "Sn": 21, "Zn": 24, "O": 52}}}, "warnings_on_these_values": ["permittivities: soft_polar_mode", "DD-PBE0's ε∞: coarse_field_mesh"], "values": {"gap, in eV": {"r²SCAN": 1.55, "TASK": 2.47, "HSE06": 2.68, "HISS": 3.61, "DD-PBE0": 3.75, "DD-RSH-CAM": 4.57}, "valence edge against a reference at the O atoms, in eV": {"r²SCAN": -10.16, "TASK": -10.68, "HSE06": -11.0, "HISS": -12.03, "DD-PBE0": -11.69, "DD-RSH-CAM": -12.52}, "conduction edge against a reference at the O atoms, in eV": {"r²SCAN": -8.61, "TASK": -8.21, "HSE06": -8.32, "HISS": -8.42, "DD-PBE0": -7.94, "DD-RSH-CAM": -7.95}, "electron's effective mass, in m₀": {"r²SCAN": 0.273, "TASK": 0.339, "HSE06": 0.295}, "optical permittivity ε∞": {"r²SCAN": 3.92, "DD-PBE0": 3.5}, "ions' part of the static permittivity": {"r²SCAN": 9.0}, "density, in g/cm³": {"r²SCAN": 5.56}, "mean Al–O bond, in Å": {"r²SCAN": 1.805}, "mean Sn–O bond, in Å": {"r²SCAN": 2.068}, "mean Zn–O bond, in Å": {"r²SCAN": 2.034}, "mean number of bonds of Al": {"r²SCAN": 4.3}, "mean number of bonds of Sn": {"r²SCAN": 5.55}, "mean number of bonds of Zn": {"r²SCAN": 4.4}, "mean number of bonds of O": {"r²SCAN": 3.47}}, "ageing_in_r²SCAN": {"trials": 355, "distinct_lower_forms_found,_summed_over_their_rounds": 0, "lower_forms_taken": 0, "each_cell's_fall_in_energy_eV": [0.0], "like_trials_afterwards_at_random_sites": 24, "falls_of_over_0.04_eV_in_those": []}, "note_on_the_runs": "A run of the ageing, or of its test, holds up to about 50 relaxations, of which only the longest gives the steps and atoms below. A figure in a warning there is one run's.", "run_times": ["anneals by molecular dynamics, and relaxations with a learned potential, and not DFT, 3 runs (165 atoms): 97 to 945 s each on one shared H100.", "r²SCAN relaxation of the atoms and the volume, in our DFT code (165 atoms): 46 s on 16 vCPUs (AMD EPYC).", "rough r²SCAN relaxations that age the cell, in our DFT code, 119 runs (164 to 166 atoms): 95 to 1,592 s each on 8 vCPUs (AMD EPYC, Intel Xeon).", "permittivities by perturbation theory, in r²SCAN and then DD-PBE0, in our DFT code (165 atoms): 87 s on one H100.", "single points in r²SCAN, TASK, HSE06, HISS, DD-PBE0, DD-RSH-CAM, with the search for lower states, in our DFT code (165 atoms): 192 s on one H100.", "effective masses by perturbation theory, in r²SCAN, TASK and HSE06, in our DFT code (165 atoms): 26 s on one H100.", "r²SCAN relaxations that test the cell's ageing, in our DFT code (164 atoms): 1,554 s on 16 vCPUs (Intel Xeon)."]}